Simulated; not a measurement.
{"formula": "EuVO4", "space_group": "I4_1/a", "property": "refractive index and optical absorption", "method": {"name": "r²SCAN by independent particles, moved to HSE06's gap, without excitons, local fields, phonons or spin–orbit coupling", "program": "dft", "known_error": "We have no test on magnets, and in our tests on 54 other crystals with direct gaps over 1.2 eV, it missed the refractive index measured below the gap by 3% on average."}, "notes": ["Spin–orbit coupling, which is left out, splits a partly filled f shell, and may change the gap and this spectrum markedly.", "The onsets share the error of HSE06's gap. We have no test on trivalent europium, whose empty 4f level may set the gap, and in our tests on three chalcogenides of divalent europium, whose gaps start from 4f levels, HSE06 was 1 to 1.5 eV narrower than the measured gap.", "The remaining notes are on the crystal's structure and ground state.", "A real form can lie above another if it is made at high pressure or temperature. DFT can also misrank two forms, as r²SCAN puts rutile above anatase, and hcp Co above bcc.", "r²SCAN puts Eu's filled 4f levels too high, which narrows the gap of a compound of divalent Eu or closes it, and its volume can be 5% too small. It also binds trivalent Eu too weakly, by about 0.6 eV for each Eu atom beyond its usual error, in our test against measurement.", "Beside the open 4f shell of trivalent Ce, Eu or Yb, the gap in r²SCAN usually opens at the 4f levels, and was 4 to 8 times too narrow in our tests on five oxides.", "r²SCAN can choose the wrong magnetic order, or give one to a crystal that really has none."], "caution": "Some of these results are doubtful; see the notes after them.", "values": {"refractive_index_at_long_wavelengths": 2.17, "electronic_permittivity": 4.7, "refractive_index_at_589_nm": 2.27, "refractive_index_at_589_nm_by_polarisation": {"across c": 2.31, "along c": 2.19}, "birefringence_at_long_wavelengths": 0.09, "birefringence_at_589_nm": 0.117, "abbe_number": 11, "onset_of_direct_absorption_at_1_per_μm_eV": 2.98, "onset_above_band_gap_eV": 0.0, "onset_of_direct_absorption_at_10_per_μm_eV": 3.01, "direct_absorption_at_589_nm_per_μm": 0, "efficiency_of_an_ideal_solar_cell_0.5_μm_thick_by_direct_absorption_percent": 4.8}, "structure": {"origin_choice": 2, "cell": {"a": 5.094, "c": 11.4}, "sites": [["Eu", "4a", 0, 0.25, 0.125], ["V", "4b", 0, 0.25, 0.625], ["O", "16f", 0.1404, 0.0007, 0.7054]], "relaxed_in": "r²SCAN", "starting_structure": "a calculated one from the Materials Project"}, "ground_state": {"method": "r²SCAN", "program": "dft", "energy_above_hull_meV_per_atom": 12, "magnetic_order": "ferromagnetic", "kind_of_order_is_decided_in_this_method": false}, "notes_on_the_results": {"notes": ["Every transition is moved up by 2.49 eV, which makes the least direct gap 2.98 eV, as in HSE06. That is also its band gap.", "The transition across r²SCAN's least direct gap, at Γ, is forbidden or nearly so: its Kane energy 2|p|²/m is under 0.01 eV. No transition at that point up to 3.0 eV higher has a mean Kane energy of 1 eV. But absorption is strong just above that gap, so the transition across the least direct gap doesn't describe the edge.", "The polarisations' onsets lie close together: their spread, from where one reaches 1 per μm to where all do, is 0.01 eV.", "Up to 10 eV, the mean ε₂, smoothed, has peaks of 3.2 at 3.2 eV, 6.0 at 6.7 eV and 7.3 at 9.7 eV.", "Sunlight (AM1.5G) offers 2.0 mA/cm² above the band gap of 2.98 eV, of which a film 500 nm thick on a mirror, with no reflection at its front, absorbs 2.0. With only the radiative loss of a perfect absorber with that gap, a film's efficiency would be 4.8%. That is as uncertain as the absorption near the edge.", "The shift exceeds the gap that it corrects, so the strength of the absorption near the edge is uncertain. Where that absorption is strong, the index is uncertain too, even at long wavelengths. In a magnet one shift for all transitions is crude, and those within an ion's own shell, which colour many such crystals, are missing. r²SCAN misplaces the f levels of Eu, so the transitions from or to them are unreliable.", "The remaining notes are on the crystal's structure and ground state.", "The crystal lies 12 meV per atom above another structure of this formula, one from the Materials Project in space group I4_1/amd.", "Its Eu has a moment of about 6 μB, which marks it as trivalent, or nearly so. The real trivalent ion has no moment in its ground state, since its orbital moment, which is left out here, cancels its spin. r²SCAN also puts its one empty majority-spin 4f level at or just above the Fermi level, which closes any real gap or makes it far too narrow.", "The magnetic order is undecided, since the lowest states are too close to rank with confidence.", "The gap depends on the order: in r²SCAN and on the same k-points, another state, with opposed spins and no net moment, has a gap that is 0.08 eV wider."]}, "run_times": {"this_property": ["HSE06 single point with band energies (12 atoms, 4×4×4 k-mesh, bands at 2 k-points, spin-polarised): 33 s on 16 vCPUs (AMD EPYC).", "r²SCAN single point with independent-particle optics, 2 runs (12 atoms, 256 k-points, spin-polarised): 68 s (1 k-point for the optics, 49 empty bands) and 9.0 min (68 empty bands) on 4 vCPUs (AMD EPYC).", "Together these used 49 vCPU-minutes."]}}